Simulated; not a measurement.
{"material": "amorphous Ta₅₇Nb₄₃ oxide", "family": "optical oxide films and glasses", "design": {"base": "Ta", "second": "Nb", "second_percent": 43, "third": null, "third_percent": 0, "fourth": null, "fourth_percent": 0}, "nominal_atomic_percent": {"Nb": 12.29, "O": 71.43, "Ta": 16.29}, "method": "One cell of this glass, which learned potentials quenched from the melt and DFT then relaxed. One cell's values scatter about the glass's. Springs kept the hot anions from pairing. So fast a quench leaves more disorder than a real glass has, and the composition may really crystallise or unmix. VASP then calculated the cells in r²SCAN+rVV10 at one k-point, without spin. A cell counts as relaxed if no force is over 0.15 eV/Å. A learned potential proposes how the ions follow a strain or a field, and directions in which it slides are pinned. That can leave one cell's modulus a fifth too high. The moduli are Voigt's averages, an upper bound. Neighbours are counted within 1.32 times the cation's usual distance to its three nearest anions, and their means are over the cations. The mean bond length averages each kind of bond's median. The formation energy is from the elements' crystals and molecules, whose runs had their own cutoff and k-meshes, with no correction. The electrons' responses are plain r²SCAN's. The spectrum is of independent electrons on a finer mesh, with the empty bands raised by HSE06's shift. Tauc's line is fitted where α is 30,000 to 200,000 per cm, and no gap is given where it ends well below the cells' lowest transitions. The index is at 633 nm, from ε∞ in a finite field, with that spectrum's dispersion.", "check_against_measurements": {"summary": "Against measurements on dense films and bulk glasses of oxides and oxynitrides, this method's mean error, and its root-mean-square error in a change, were: density 1% low and 5% (45 cases); Young's modulus 18% low and 21% (29 cases); index 1% high and 3% (34 cases); dielectric constant κ 3% low and 37% (76 cases); Tauc gap 13% low and 23% (31 cases, and 1 with no value). Over amorphous materials of all sorts, they were 1% high and 2% for 50 bond lengths, and 1% high and 13% for 53 coordination numbers. No formation energy or thermal conductivity was compared.", "properties": {"density": {"bar": "met", "least_change_taken_as_resolved": "12%"}, "Young's modulus": {"bar": "missed, with an error in a change of 21% (23% among films), against a bar of 11% and 64% for predicting no change", "least_change_taken_as_resolved": "26%"}, "refractive index": {"bar": "missed, with an error in a change of 4.1% among films, against a bar of 3.5% and 19% for predicting no change", "least_change_taken_as_resolved": "7%"}, "dielectric constant κ": {"bar": "missed, with an error in a change of 37% (45% among films), against a bar of 15% and 90% for predicting no change", "least_change_taken_as_resolved": "57%"}, "Tauc gap": {"bar": "missed, with an error in a change of 23%, against a bar of 9% and 39% for predicting no change", "least_change_taken_as_resolved": "26%"}, "mean bond length": {"bar": "missed, with an error in a change of 2.7% among films, against a bar of 2% and 22% for predicting no change", "least_change_taken_as_resolved": "4%"}, "mean coordination number": {"bar": "missed, with an error in a change of 13% (15% among films), against a bar of 10% and 69% for predicting no change", "least_change_taken_as_resolved": "17%"}}}, "atoms_in_the_cell": {"Nb": 12, "O": 70, "Ta": 16}, "density_g_per_cm3": 5.87, "youngs_modulus_gpa": 73.944, "mean_coordination": 5.571, "mean_bond_length_angstrom": 1.954, "formation_energy_ev_per_atom": -2.93, "bulk_modulus_gpa": 52.384, "shear_modulus_gpa": 29.233, "failures": [], "structure_from_the_learned_potential": {"cubic_cell_side_angstrom": 11.367, "positions_angstrom": {"Nb": [[1.265, 4.547, 8.458], [3.284, 9.199, 8.423], [10.842, 7.322, 4.291], [1.249, 2.879, 5.491], [10.302, 0.888, 1.401], [2.255, 6.151, 5.492], [1.154, 5.432, 2.461], [3.728, 10.677, 0.268], [4.513, 9.816, 3.137], [5.765, 3.684, 1.339], [0.038, 9.819, 11.198], [4.906, 6.375, 3.934]], "O": [[8.321, 1.43, 9.602], [8.381, 0.212, 0.889], [0.77, 2.81, 9.692], [9.987, 0.401, 3.492], [5.321, 9.7, 4.921], [5.233, 7.921, 3.059], [5.459, 0.062, 0.079], [9.474, 3.714, 8.778], [1.687, 0.21, 8.832], [0.291, 10.679, 6.01], [6.503, 3.718, 9.25], [1.897, 5.933, 7.381], [10.728, 0.983, 8.174], [2.578, 4.164, 5.396], [10.604, 10.28, 1.436], [0.294, 7.92, 11.201], [9.062, 6.554, 3.727], [5.024, 4.546, 11.242], [10.37, 9.084, 4.247], [11.132, 2.734, 4.427], [10.83, 0.517, 10.897], [7.165, 8.342, 7.33], [4.632, 7.988, 7.9], [8.654, 5.072, 10.903], [5.893, 11.018, 2.949], [2.175, 6.185, 1.002], [10.796, 4.928, 1.702], [2.989, 6.188, 3.563], [7.79, 5.428, 7.228], [5.37, 4.92, 2.939], [4.108, 6.643, 5.751], [2.804, 3.313, 8.282], [8.684, 3.973, 4.92], [4.763, 0.968, 5.29], [10.637, 9.764, 9.439], [6.53, 6.403, 5.331], [0.312, 7.222, 2.636], [9.916, 2.657, 0.082], [2.816, 7.888, 9.889], [0.341, 5.658, 9.686], [3.966, 10.349, 9.687], [7.565, 4.371, 1.932], [4.396, 2.584, 1.936], [6.733, 6.453, 9.149], [4.89, 5.134, 7.824], [1.955, 3.71, 2.212], [3.483, 10.454, 6.954], [8.068, 10.243, 4.937], [2.624, 1.356, 0.027], [9.523, 10.141, 7.186], [1.164, 7.638, 5.335], [7.358, 10.426, 9.611], [2.827, 5.117, 9.886], [2.373, 1.615, 4.008], [1.433, 9.133, 7.986], [1.931, 1.384, 6.441], [0.672, 1.381, 1.834], [0.644, 5.378, 4.328], [9.367, 2.489, 2.36], [10.006, 6.516, 6.033], [0.38, 3.679, 7.02], [1.813, 10.196, 11.335], [4.324, 2.213, 9.646], [6.778, 2.392, 0.372], [6.699, 11.26, 6.899], [7.375, 1.52, 4.238], [3.435, 0.069, 2.054], [2.916, 10.208, 4.165], [4.167, 9.189, 1.216], [9.471, 1.149, 5.834]], "Ta": [[5.948, 6.7, 7.383], [9.919, 10.743, 5.11], [6.459, 11.269, 4.881], [4.469, 4.088, 9.375], [2.541, 1.874, 2.145], [10.083, 2.077, 9.525], [1.665, 6.699, 10.663], [7.71, 10.036, 7.824], [9.215, 4.129, 1.095], [7.202, 0.628, 10.966], [0.131, 10.578, 7.923], [2.37, 1.755, 9.573], [9.153, 2.213, 4.316], [7.886, 4.874, 9.124], [3.12, 0.193, 5.494], [8.461, 5.768, 5.341]]}}, "structure_relaxed_by_dft": {"cubic_cell_side_angstrom": 11.321, "positions_angstrom": {"Nb": [[1.25, 4.498, 8.439], [3.262, 9.178, 8.391], [10.787, 7.301, 4.251], [1.247, 2.881, 5.436], [10.241, 0.897, 1.398], [2.219, 6.15, 5.51], [1.206, 5.428, 2.491], [3.699, 10.616, 0.25], [4.484, 9.765, 3.119], [5.763, 3.676, 1.335], [0.012, 9.742, 11.176], [4.865, 6.348, 3.922]], "O": [[8.297, 1.403, 9.534], [8.341, 0.205, 0.869], [0.795, 2.769, 9.629], [9.922, 0.416, 3.475], [5.289, 9.636, 4.906], [5.205, 7.874, 3.025], [5.429, 0.072, 0.109], [9.469, 3.698, 8.74], [1.691, 0.15, 8.781], [0.324, 10.638, 5.966], [6.512, 3.685, 9.189], [1.911, 5.911, 7.384], [10.72, 0.956, 8.137], [2.58, 4.16, 5.333], [10.568, 10.247, 1.465], [0.31, 7.862, 11.171], [9.04, 6.513, 3.669], [5.022, 4.53, 11.188], [10.294, 9.058, 4.198], [11.078, 2.741, 4.37], [10.772, 0.509, 10.85], [7.145, 8.316, 7.307], [4.609, 7.97, 7.877], [8.623, 5.075, 10.875], [5.864, 10.985, 2.947], [2.21, 6.128, 0.994], [10.789, 4.911, 1.719], [2.931, 6.191, 3.547], [7.777, 5.445, 7.205], [5.32, 4.884, 2.946], [4.075, 6.643, 5.726], [2.822, 3.283, 8.243], [8.646, 3.973, 4.92], [4.713, 0.965, 5.307], [10.559, 9.707, 9.417], [6.494, 6.397, 5.31], [0.356, 7.216, 2.615], [9.901, 2.677, 0.075], [2.85, 7.897, 9.899], [0.352, 5.621, 9.661], [3.95, 10.379, 9.625], [7.525, 4.399, 1.946], [4.387, 2.561, 1.92], [6.692, 6.422, 9.136], [4.882, 5.108, 7.768], [1.973, 3.694, 2.242], [3.415, 10.374, 6.891], [8.019, 10.214, 4.987], [2.621, 1.374, 0.018], [9.519, 10.082, 7.141], [1.139, 7.642, 5.332], [7.32, 10.355, 9.58], [2.836, 5.095, 9.832], [2.34, 1.581, 3.985], [1.407, 9.019, 7.979], [1.927, 1.411, 6.438], [0.659, 1.403, 1.808], [0.608, 5.374, 4.354], [9.285, 2.488, 2.342], [9.947, 6.563, 6.002], [0.378, 3.682, 6.967], [1.781, 10.167, 11.293], [4.358, 2.162, 9.578], [6.784, 2.396, 0.363], [6.622, 11.225, 6.908], [7.323, 1.527, 4.245], [3.421, 0.053, 2.052], [2.876, 10.12, 4.126], [4.148, 9.129, 1.194], [9.448, 1.161, 5.84]], "Ta": [[5.934, 6.687, 7.363], [9.886, 10.705, 5.097], [6.395, 11.233, 4.884], [4.488, 4.054, 9.323], [2.544, 1.855, 2.103], [10.066, 2.048, 9.491], [1.706, 6.66, 10.62], [7.689, 10.011, 7.79], [9.194, 4.133, 1.12], [7.158, 0.623, 10.902], [0.126, 10.483, 7.894], [2.405, 1.705, 9.493], [9.106, 2.214, 4.318], [7.888, 4.866, 9.094], [3.052, 0.19, 5.443], [8.412, 5.776, 5.308]]}}, "run_times": ["melt and quench on the learned potential PET-MAD-S 1.6 (with VASP's single points, to correct its pressure), 3 runs (98 atoms): 5,675 to 9,633 s each on 4 vCPUs (AMD EPYC).", "r²SCAN+rVV10 relaxation in VASP, 6 runs (98 atoms): 433 to 1,427 s each on 16 vCPUs (AMD EPYC, Intel Xeon).", "r²SCAN response to a field in VASP, 4 runs (98 atoms): 1,511 to 3,569 s each on 16 vCPUs (AMD EPYC, Intel Xeon).", "r²SCAN response to a field in VASP (again, by damped steps, as the Born charges had missed their sum rule), 2 runs (98 atoms): 3,010 to 7,017 s each on 16 vCPUs (AMD EPYC, Intel Xeon).", "r²SCAN+rVV10 force constants in VASP, 4 runs (98 atoms): 522 to 755 s each on 16 vCPUs (AMD EPYC, Intel Xeon).", "r²SCAN+rVV10 elastic constants in VASP, 6 runs (98 atoms): 899 to 1,463 s each on 16 vCPUs (AMD EPYC, Intel Xeon).", "HSE06 levels in VASP, 4 runs (98 atoms): 209 to 426 s each on 16 vCPUs (AMD EPYC, Intel Xeon).", "r²SCAN optical spectrum in VASP, 4 runs (98 atoms): 503 to 1,231 s each on 16 vCPUs (AMD EPYC, Intel Xeon).", "melt and quench on the learned potential PET-MAD-S 1.6, 3 runs (98 atoms): 8,125 to 10,199 s each on 4 vCPUs (AMD EPYC)."]}